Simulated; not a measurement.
{"formula": "V2Se3", "space_group": "C2/c", "property": "relaxed structure and formation energy", "method": {"name": "r²SCAN", "program": "dft", "known_error": "On magnetic metals in our tests, it missed measured formation enthalpies by 0.08 eV per atom and volumes by 2% on average. Its competing phases and elements may have used any of our builds. Put on one zero, their energies agreed within 0.13 meV per atom in nine of ten, but about one magnetic run in fifty ended in another state."}, "notes": ["A learned potential took the relaxation's first steps, and DFT finished it. No distortion of lower symmetry was looked for, except any that an order of spins or orbitals brings, so the crystal may be unstable against one.", "The hull is built from a list of measured and predicted phases of these elements, in the same method. Most of those were relaxed by a learned potential and then loosely by DFT, which in a few left the potential's cell as it was.", "In our tests the cohesive energies of 22 transition metals missed by 0.4 eV per atom on average, and a compound carries its elements' errors in proportion.", "The states at the Fermi level are averaged over about 0.1 eV.", "A label such as Se1 counts that element's sites, in the structure's order.", "The formation energy is relative to bcc V and trigonal Se.", "Without a U, r²SCAN can turn an insulating sulfide or selenide with moments into a metal, as r²SCAN did GaV₄S₈ in our tests, though most such metals had no gap in HSE06 either.", "r²SCAN can give a metal moments that are too large, or that the real one lacks, and can choose the wrong order.", "r²SCAN's large moments on V made several metals' volumes over 5% too large in our tests."], "values": {"formation_energy_eV_per_atom": -0.971, "energy_above_hull_meV_per_atom": 33, "cohesive_energy_eV_per_atom": 4.36, "band_gap_eV": 0.0, "states_at_fermi_level_per_eV_per_atom": 0.23, "unenhanced_sommerfeld_coefficient_mJ_per_K2_per_mol_of_atoms": 0.54, "density_g_per_cm3": 5.63, "volume_Å3_per_atom": 20.0, "magnetic_order": "ferromagnetic", "kind_of_order_is_decided_in_this_method": true, "net_moment_μB_per_formula_unit": 4.0, "dimensions_of_bonding": 3, "is_polar": false, "nearest_neighbours_Å": {"V–Se": 2.49}, "neighbours": {"V": "6 Se at 2.49 to 2.60 Å and 1 V at 3.03 Å [VSe₆ octahedron, angles 80 to 96°]", "Se1": "4 V (2 at 2.56 and 2 at 2.60 Å)", "Se2": "4 V at 2.49 to 2.59 Å"}, "lowest_mixture_of_other_formulas": [{"formula": "V5Se8", "space_group": "C2/m", "share_of_atoms": 0.65, "formation_energy_eV_per_atom": -0.98, "structure_is_from": "the Materials Project"}, {"formula": "V3Se4", "space_group": "C2/m", "share_of_atoms": 0.35, "formation_energy_eV_per_atom": -1.047, "structure_is_from": "the Materials Project"}], "energy_above_that_mixture_meV_per_atom": 33}, "structure": {"cell": {"a": 11.203, "b": 6.223, "c": 6.904, "beta": 123.8}, "sites": [["V", "8f", 0.08, 0.2343, 0.0132], ["Se", "4e", 0, 0.4269, 0.25], ["Se", "8f", 0.1697, 0.0858, 0.7725]], "relaxed_in": "r²SCAN", "before_relaxation": {"source": "a calculated one from the Alexandria database", "space_group": "C2/c", "cell": {"a": 11.217, "b": 6.217, "c": 6.915, "beta": 123.72}, "sites": [["V", "8f", 0.0778, 0.2358, 0.0118], ["Se", "4e", 0, 0.4254, 0.25], ["Se", "8f", 0.17, 0.0859, 0.773]]}}, "notes_on_the_results": {"notes": ["Through its 6 Se, V shares a face with 1 V, edges with 3 V, and corners with 9 V (V–Se–V 124 to 136°).", "Another structure of this formula, one built by analogy in space group P-1, lies 29 meV per atom below the crystal. That structure has a formation energy of −0.999 eV per atom and 20.3 Å³ per atom, and is listed with 20 atoms in its primitive cell. On its own mesh of k-points, that structure's gap is 0.1 eV in r²SCAN (a full calculation may find another magnetic order, and a gap that differs by about 1 eV).", "It has no gap, as the valence and conduction bands overlap, by at least 0.25 eV."]}, "run_times": {"relaxation_and_ground_state": ["The learned potential PET-OMat, first guess at the structure, which DFT may not use (10 atoms): 8 s on 4 vCPUs (Intel Xeon).", "r²SCAN single point, 2 runs (10 atoms): 14 s (48 k-points, spin-polarised) and 22 s (240 k-points, light settings) on 4 vCPUs (Intel Xeon).", "r²SCAN single point, 16 runs (spin-polarised): from 7 s (10 atoms, 240 k-points, light settings) to 91 s (40 atoms, 120 k-points) on 16 vCPUs, summing to 7.7 min.", "r²SCAN relaxation, 4 runs (spin-polarised): from 22 s (20 atoms, 96 k-points, 7 steps) to 65 s (10 atoms, 192 k-points, 8 steps) on 16 vCPUs, summing to 3.3 min.", "r²SCAN single point with band energies, 4 runs (10 atoms, 448 k-points, spin-polarised): from 11 s (bands at 18 k-points) to 35 s (bands at 296 k-points) on 16 vCPUs, summing to 79 s.", "Together these used 3.3 vCPU-hours."]}}